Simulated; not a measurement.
{"formula": "CsPdHBr6", "space_group": "P-1", "property": "refractive index and optical absorption", "method": {"name": "r²SCAN+rVV10 by independent particles, moved to HSE06's gap, without excitons, local fields, phonons or spin–orbit coupling", "program": "dft", "known_error": "In our tests on 54 crystals with direct gaps over 1.2 eV, it missed the refractive index measured below the gap by 3% on average, while Abbe numbers were about a quarter too high, and absorption near the edge was often only half the measured."}, "notes": ["The onsets share the error of HSE06's gap. In our tests on nine compounds of Pd, Pt or Ir without moments, none an oxide, fluoride or chloride, HSE06 missed the measured gap by 0.3 eV on average, either way.", "Coordinates of k are in the reciprocal axes of the conventional cell."], "caution": "The crystal's structure or ground state is in some doubt; see the notes after the results.", "values": {"refractive_index_at_long_wavelengths": 2.63, "electronic_permittivity": 6.92, "refractive_index_at_589_nm": 2.97, "refractive_index_at_589_nm_by_polarisation": {"at 37° from c": 2.59, "at 53° from c": 2.73, "at 23° from a": 3.62}, "birefringence_at_long_wavelengths": 0.609, "birefringence_at_589_nm": 1.032, "abbe_number": null, "onset_of_direct_absorption_at_1_per_μm_eV": 1.51, "onset_above_band_gap_eV": 0.18, "onset_of_direct_absorption_at_10_per_μm_eV": 1.54, "direct_absorption_at_589_nm_per_μm": 37, "efficiency_of_an_ideal_solar_cell_0.5_μm_thick_by_direct_absorption_percent": 27.1}, "structure": {"cell": {"a": 6.365, "b": 6.706, "c": 7.848, "alpha": 102.62, "beta": 106.36, "gamma": 112.61}, "sites": [["Cs", "1a", 0, 0, 0], ["Pd", "1g", 0, 0.5, 0.5], ["H", "1h", 0.5, 0.5, 0.5], ["Br", "2i", 0.0862, 0.5784, 0.2237], ["Br", "2i", 0.3635, 0.8828, 0.7207], ["Br", "2i", 0.2688, 0.3104, 0.542]], "relaxed_in": "r²SCAN+rVV10", "starting_structure": "a calculated one from the Alexandria database"}, "ground_state": {"method": "r²SCAN+rVV10", "program": "dft", "energy_above_hull_meV_per_atom": 54, "magnetic_order": "none"}, "notes_on_the_results": {"notes": ["Every transition is moved up by 0.53 eV, which makes the least direct gap 1.51 eV, as in HSE06. The band gap in HSE06 is 1.33 eV, and without phonons nothing is absorbed between the two.", "The transition across r²SCAN+rVV10's least direct gap, at a point near k = (−0.48, 0.42, 0.03), is weak: its Kane energy 2|p|²/m is 0.75 eV, as a mean over polarisations. The first transition at that point whose mean Kane energy is 1 eV or more lies 2.10 eV higher. But absorption is strong just above that gap, so the transition across the least direct gap doesn't describe the edge.", "The polarisations' onsets lie close together: their spread, from where one reaches 1 per μm to where all do, is 0.05 eV.", "Up to 9 eV, the mean ε₂, smoothed by 0.1 eV, has peaks of 10 at 2.1 eV, 3.7 at 4.3 eV and 2.1 at 6.9 eV.", "Light of 589 nm lies above the direct gap, so the index there is the real part of a complex one, which we haven't tested and which can change fast with the wavelength. The mean index doesn't rise from 656 nm to 486, where it is 3.38 and 1.54, so it has no Abbe number.", "Sunlight (AM1.5G) offers 35.3 mA/cm² above the band gap of 1.33 eV, of which a film 500 nm thick on a mirror, with no reflection at its front, absorbs 28.8 by direct transitions. With only the radiative loss of a perfect absorber with that gap, a film's efficiency would be 27.1%.", "The remaining notes are on the crystal's structure and ground state.", "In our tests on compounds of Rh, Ir, Pd, Pt or Au with oxygen or a halogen, so narrow a gap in r²SCAN+rVV10 was typically 45 to 65% narrower than HSE06's, which may itself be too wide."]}, "run_times": {"this_property": ["HSE06 single point with band energies (9 atoms, 64 k-points, bands at 6 k-points): 23 s on 32 vCPUs (Intel Xeon).", "r²SCAN+rVV10 single point with independent-particle optics (9 atoms, 144 k-points, 89 bands, k·p interpolation between the k-points): 42 s on 16 vCPUs (Intel Xeon).", "r²SCAN+rVV10 single point with independent-particle optics (9 atoms, 144 k-points, 1 k-point for the optics, 20 empty bands): 45 s on 16 vCPUs (Intel Xeon).", "Together these used 35 vCPU-minutes."]}}